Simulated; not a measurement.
{"title": "On GaF₃(01-12) at its sixfold site, TiCl₄ hands one Cl to one Ga atom, and leaves with one of the surface's halogen atoms", "sort": "barrier of a ligand exchange", "process": "A model of a step in thermal atomic layer etching. Materials and reagents are varied systematically, so this pair needn't be a known or workable etch.", "equation": "F* + TiCl₄ → Cl* + TiFCl₃", "notation": "A star marks what is bound to the surface. Each gas is the one written molecule, though some would condense or form dimers, as those of Al and Ga do strongly.", "surface": "GaF₃(01-12) at its sixfold site. The reacting atom is one of the top Ga atoms, chosen for its bonds to F. It starts with 6 F as neighbours, of which 1 F is terminal. Only paths that hand the ligand to that atom were searched.", "series": [{"series": "On fluorides and fluorinated surfaces, TiCl₄ hands one Cl to a metal atom, and leaves with one of the surface's halogen atoms", "what_changes": "the surface", "here": "GaF₃(01-12) at its sixfold site"}, {"series": "On surfaces of GaF₃, TiCl₄ hands one Cl to a metal atom, and leaves with one of the surface's halogen atoms", "what_changes": "the face or the site", "here": "GaF₃(01-12) at its sixfold site"}, {"series": "On GaF₃(01-12) at its sixfold site, a reagent hands one Cl to one Ga atom, and leaves with one of the surface's halogen atoms", "what_changes": "the reagent", "here": "TiCl₄"}, {"series": "On GaF₃(01-12) at its sixfold site, MCl₄ hands one Cl to one Ga atom, and leaves with one of the surface's halogen atoms", "what_changes": "the central atom M", "here": "Ti"}], "method": {"slab": "The slab was cut from the crystal, at r²SCAN+rVV10's lattice, as a stoichiometric and nonpolar one whose ending the learned potential PET-MAD chose. Both its sides were relaxed in r²SCAN+rVV10 before its lowest atoms were held. For this record DFT relaxed all but the 56 held atoms of the slab's 192 (Ga₄₈F₁₄₄), in a periodic cell of 14.21 by 14.21 Å at 86° (2.01 nm²) that is 30 Å high.", "dft": "Plane-wave PAW DFT, with a cutoff of 570 eV (around which the plane waves fade out), the Γ point alone, Gaussian smearing of 0.02 eV and a dipole correction. Each gas is one molecule in a box, at the same cutoff. Structures were converged on r²SCAN+rVV10's own forces, to 0.03 eV/Å unless a doubt says otherwise, by our optimiser, in which a learned potential only chooses the next point. Each energy is then a single point with a search for lower electronic states, magnetic ones included. The values in HSE06-D3(BJ), rev-vdW-DF2, RPBE and ωB97M-V are such single points on r²SCAN+rVV10's structures, and not those methods' own minima or saddles. RPBE has no dispersion term, so can put a state that dispersion binds, as it does a large adsorbed molecule, far too high.", "search": "Paths were searched with the potential PET-MAD (PET-MAD-S 1.6, learned from r²SCAN without spin), with D3(BJ) added. From 60 choices of reacting atoms it relaxed 268 poses with the bonds half made, tried to climb from 36 of them to saddles, and drove the bonds from 20 other starts, and found 20 paths, repeats included. The choices were of these sorts: Ti goes to a terminal F of the same Ga atom; Ti goes to a bridging F of the same Ga atom; Ti goes to a bridging F that isn't bonded to that Ga atom; Ti goes to a terminal F that isn't bonded to that Ga atom. 6 of the lowest paths were then tried in DFT. The record gives one that runs downhill from the gas if there is one, and otherwise the lowest, preferring those without side reactions. Each saddle has a negative curvature in DFT, and was followed down on both sides. A lower path, or another reaction altogether, may exist. Any barrier between the gas and the path's start wasn't searched for in DFT. Where a path's products lie above its saddle, it was ranked mostly by their energy in the potential. The potential also searched for deeper bound states, from about 30 starts in which the ligand had already passed.", "zero_point_terms": "They are harmonic, from the vibrations of 12 atoms at and around the reacting bonds, with all the others held.", "warnings": "The optimiser's points go through the program's interface for dynamics, which can warn of a trajectory's energy whenever the search jumps to an unrelated structure. A real change of electronic state at a given structure shows against its single point, and is then listed as a doubt."}, "known_errors": ["This sort missed our check against the temperatures at which chlorosilanes begin to exchange Cl for F on fluoride powders, which tests only an order. Over 14 cases, the path's highest point over the free reagent in r²SCAN+rVV10 put 16 of 22 like pairs (73%) in the measured order, where the mark was 75% and chance gives 50%. No other reagent or sort of surface was tested. Si(CH₃)₄, which doesn't react, lay above SiCl₄ on 5 of the 5 fluorides that have both values, where the mark was 5 of 6. No single step's measured barrier was found.", "A search with twice the effort and another seed led DFT to a highest saddle or a product over 0.1 eV lower in 8 of 28 repeated cases (by up to 1.19 eV), and to another sort of outcome in 3. On bare oxides alone, it found a lower one in 4 of 7. A finer k-mesh changed 14 cases' energies by 0.003 eV on average (0.4% of their mean size), and by at most 0.01.", "Molecules and crystals passed our check of the changes between like cases, against measured or tabulated enthalpies, which include the vibrations that these energies lack. r²SCAN+rVV10's mean errors, with their shares of the enthalpies' mean size, were 0.17 eV (5%) for 19 sublimations of halides, 0.10 eV (9%) for 13 gaseous dimers and adducts, 0.31 eV (33%) for 9 gas reactions that each exchange two to four F for Cl (half of it from InF₃ alone) and 0.33 eV (35%) for 4 reactions that form gaseous acetylacetonates. In the first two groups its values mostly lie above the enthalpies. On r²SCAN+rVV10's structures the four shares were 4, 8, 50 and 52% in HSE06-D3(BJ); 11, 10, 39 and 46% in rev-vdW-DF2; 43, 42, 41 and 53% in RPBE; 4, 5, 35 and 24% in ωB97M-V.", "Energies are electronic ones, extrapolated to no smearing, with no zero-point, thermal or entropy terms and no spin–orbit coupling. They hold for this slab and coverage, and the slab's size wasn't varied for this case."], "doubts": ["Some of these results are doubtful; see the notes after them."], "reacting_bonds": {"site_and_mechanism": "Ti goes to a terminal F of the same Ga atom", "bonds_to_form": ["Cl194–Ga46", "Ti193–F182"], "bonds_to_break": ["Ti193–Cl194"], "bonds_free_to_break_or_stay": ["F182–Ga46"]}, "outcome": "One saddle was found on the path. This path's largest rise is from the path's start to the products apart. Off this path, a larger rise is the leaving molecule's desorption (with any later settling of the surface), after the exchange, from the most strongly bound state that a separate search found.", "values": [{"quantity": "barrier, for a part of the step"}, {"quantity": "saddle's energy from the gas, for a part of the step"}, {"quantity": "reverse barrier, for a part of the step"}, {"quantity": "largest rise", "definition": "Each method's own largest rise from one state to a later one, between the reactants and the products, among the path's states that it calculated. In r²SCAN+rVV10 it's from the path's start to the products apart.", "eV": {"r²SCAN+rVV10": 1.41, "HSE06-D3(BJ)": 1.2, "rev-vdW-DF2": 0.95, "RPBE": 0.65, "ωB97M-V": 1.25}, "agreement": "The slab's 4 methods with dispersion span 0.46 eV, or 33% of r²SCAN+rVV10's value.", "zero_point_term_to_add_eV": {"r²SCAN+rVV10": -0.05}}, {"quantity": "adsorption energy", "definition": "The energy of the path's start less that of the reactants apart. It's negative where the gas binds. That state is a chemically bound adduct, with Ti193–F182 formed. Only places near the reacting sites were searched.", "eV": {"r²SCAN+rVV10": -1.68, "HSE06-D3(BJ)": -1.45, "rev-vdW-DF2": -1.23, "RPBE": 0.22, "ωB97M-V": -1.57}, "agreement": "The slab's 4 methods with dispersion agree on the sign, and span 0.45 eV, or 27% of r²SCAN+rVV10's value. RPBE, without dispersion, has the opposite sign to r²SCAN+rVV10.", "zero_point_term_to_add_eV": {"r²SCAN+rVV10": 0.05}}, {"quantity": "reaction energy", "definition": "The energy of the products apart less that of the reactants apart. It's negative where the step releases energy. The surface after was relaxed from this path's end, and may not be in its lowest form.", "eV": {"r²SCAN+rVV10": -0.27, "HSE06-D3(BJ)": -0.24, "rev-vdW-DF2": -0.28, "RPBE": -0.08, "ωB97M-V": -0.32}, "agreement": "The slab's 4 methods with dispersion agree on the sign, and span 0.08 eV, or 30% of r²SCAN+rVV10's value. RPBE, without dispersion, has the same sign as r²SCAN+rVV10.", "zero_point_term_to_add_eV": {"r²SCAN+rVV10": 0.0}}, {"quantity": "reaction energy before anything leaves", "definition": "The energy of the path's end less that of the reactants apart.", "eV": {"r²SCAN+rVV10": -0.9, "HSE06-D3(BJ)": -0.82, "rev-vdW-DF2": -0.71, "RPBE": 0.32, "ωB97M-V": -0.91}, "agreement": "The slab's 4 methods with dispersion agree on the sign, and span 0.20 eV, or 22% of r²SCAN+rVV10's value. RPBE, without dispersion, has the opposite sign to r²SCAN+rVV10.", "zero_point_term_to_add_eV": {"r²SCAN+rVV10": 0.03}}, {"quantity": "desorption energy of what leaves", "definition": "The energy of the products apart less that of the path's end. It includes the surface's relaxation afterwards, and no barrier to it was searched for.", "eV": {"r²SCAN+rVV10": 0.64, "HSE06-D3(BJ)": 0.58, "rev-vdW-DF2": 0.43, "RPBE": -0.39, "ωB97M-V": 0.59}, "agreement": "The slab's 4 methods with dispersion agree on the sign, and span 0.21 eV, or 33% of r²SCAN+rVV10's value. RPBE, without dispersion, has the opposite sign to r²SCAN+rVV10.", "zero_point_term_to_add_eV": {"r²SCAN+rVV10": -0.02}}, {"quantity": "reaction energy once the surface has settled", "definition": "The same equation's energy, with the surface after in the lowest form that a separate search found for the ligand on that atom. It was relaxed by DFT, at a cutoff of 570 eV throughout, and no path to it was calculated. This record's doubts don't cover that form.", "eV": {"r²SCAN+rVV10": -0.43, "rev-vdW-DF2": -0.44, "RPBE": -0.37, "HSE06-D3(BJ)": -0.45, "ωB97M-V": -0.5}, "agreement": "The slab's 4 methods with dispersion agree on the sign, and span 0.07 eV, or 16% of r²SCAN+rVV10's value. RPBE, without dispersion, has the same sign as r²SCAN+rVV10."}, {"quantity": "energy of the deepest bound state that a separate search found", "definition": "From the reactants apart. The potential proposed it, and DFT relaxed it. The way into it wasn't calculated. In it the exchange is done, and the molecule that is to leave is still adsorbed. It has the bonds Ga31–Cl197 2.38, Ga34–Cl195 2.43, Ga44–Cl194 2.44, Ga46–Cl194 2.33, F180–Ti193 1.93, F182–Ti193 1.74, Ti193–Cl195 2.38, Ti193–Cl196 2.14 and Ti193–Cl197 2.39 Å.", "eV": {"r²SCAN+rVV10": -2.13, "HSE06-D3(BJ)": -1.84, "rev-vdW-DF2": -1.63, "RPBE": 0.02, "ωB97M-V": -2.07}, "agreement": "The slab's 4 methods with dispersion agree on the sign, and span 0.50 eV, or 23% of r²SCAN+rVV10's value."}, {"quantity": "rise from that state", "definition": "The energy of the leaving gas and the surface after the step, less that state's. It is the leaving molecule's desorption (with any later settling of the surface), after the exchange, from the most strongly bound state that a separate search found. It matters only if the molecule reaches that state. The other values count from the path's own states.", "eV": {"r²SCAN+rVV10": 1.87, "HSE06-D3(BJ)": 1.6, "rev-vdW-DF2": 1.36, "RPBE": -0.09, "ωB97M-V": 1.75}, "agreement": "The slab's 4 methods with dispersion span 0.51 eV, or 27% of r²SCAN+rVV10's value. RPBE, without dispersion, has the opposite sign to r²SCAN+rVV10."}], "notes": ["Where two minima follow each other on the path, the saddle between them wasn't located. They can differ in conformation or in bonding.", "The bond Ti193–F182 is already made at the path's start, so the reagent is chemically bound there, and any barrier to that bond's forming is unknown.", "No rate is given, since the barrier or the vibrations that were calculated don't support one."], "states": {"about": "All of these are r²SCAN+rVV10's, unless a key names another method. An atom's number is its place in the cell, and a bonded neighbour is any atom within about 1.3 times the sum of the covalent radii, which at a saddle can be a mere contact. Energies count from the surface before the step, with any arriving gas far away. An imaginary wavenumber is from DFT's curvature along a direction that the optimiser's model gave, so its size is a lower limit. A slab's gap and edges are those of the whole thin slab at its k-points, surface states and underside included, so they aren't the material's own. Where a molecule has no bound empty level, its LUMO is a state of its box. The dipole is the whole cell's, and is positive where its positive end is on top.", "in_order": [{"state": "the surface before the step", "is": "a minimum", "lengths_Å": {"F182–Ga46": 1.74}, "bonded_neighbours_Å": {"Ga46": "F182 1.74, F141 1.92, F149 1.94, F171 1.94, F168 1.96, F128 1.96", "F182": "Ga46 1.74"}, "bader_charges_e": {"Ga46": 2.22, "F182": -0.72}, "gap_eV": {"r²SCAN+rVV10": 4.49, "HSE06-D3(BJ)": 6.03}, "band_edges_from_the_vacuum_eV": {"r²SCAN+rVV10": {"highest_filled": -10.25, "lowest_empty": -5.76}, "HSE06-D3(BJ)": {"highest_filled": -11.43, "lowest_empty": -5.4}}, "dipole_e_Å": 0.0}, {"state": "the arriving gas", "is": "a molecule of TiCl₄", "lengths_Å": {"Ti193–Cl194": 2.17}, "bonded_neighbours_Å": {"Ti193": "Cl194 2.17, Cl197 2.17, Cl196 2.17, Cl195 2.17", "Cl194": "Ti193 2.17"}, "bader_charges_e": {"Ti193": 2.03, "Cl194": -0.51}, "homo_lumo_gap_eV": {"r²SCAN+rVV10": 4.07, "HSE06-D3(BJ)": 5.11}}, {"state": "the path's start", "is": "a minimum", "energy_eV": -1.68, "lengths_Å": {"Cl194–Ga46": 3.8, "Ti193–F182": 1.95, "Ti193–Cl194": 2.4, "F182–Ga46": 1.85}, "bonded_neighbours_Å": {"Ga46": "F182 1.85, F128 1.88, F168 1.88, F171 1.89, F141 1.90, F149 1.90", "F182": "Ga46 1.85, Ti193 1.95", "Ti193": "F182 1.95, Cl196 2.14, Cl195 2.15, Cl197 2.40, Cl194 2.40", "Cl194": "Ti193 2.40, Ga44 2.43"}, "bader_charges_e": {"Ga46": 2.25, "F182": -0.73, "Ti193": 2.12, "Cl194": -0.55, "sum over the atoms from the gas": 0.22}, "gap_eV": {"r²SCAN+rVV10": 3.24, "HSE06-D3(BJ)": 4.32}, "dipole_e_Å": 0.83, "other_bonds_since_the_reactants": "Ga42–Cl197 and Ga44–Cl194 formed"}, {"state": "intermediate 1", "is": "a minimum", "energy_eV": -1.01, "lengths_Å": {"Cl194–Ga46": 3.69, "Ti193–F182": 1.83, "Ti193–Cl194": 4.05, "F182–Ga46": 1.97}, "other_bonds_since_the_reactants": "Ga44–Cl194 formed"}, {"state": "the saddle", "is": "a saddle", "energy_eV": -0.76, "lengths_Å": {"Cl194–Ga46": 2.75, "Ti193–F182": 1.78, "Ti193–Cl194": 4.06, "F182–Ga46": 2.29}, "angles_deg": {"Ti193–Cl194–Ga46": 67, "F182–Ga46–Cl194": 67, "Cl194–Ti193–F182": 36, "Ga46–F182–Ti193": 147}, "imaginary_wavenumber_per_cm": 74, "bonded_neighbours_Å": {"Ga46": "F149 1.87, F171 1.87, F168 1.89, F128 1.96, F141 1.97, F182 2.29, Cl194 2.75", "F182": "Ti193 1.78, Ga46 2.29", "Ti193": "F182 1.78, Cl196 2.15, Cl195 2.15, Cl197 2.20", "Cl194": "Ga44 2.24, Ga46 2.75"}, "bader_charges_e": {"Ga46": 2.2, "F182": -0.66, "Ti193": 2.13, "Cl194": -0.56}, "gap_eV": {"r²SCAN+rVV10": 2.99, "HSE06-D3(BJ)": 4.13}, "dipole_e_Å": 1.05, "other_bonds_since_the_reactants": "Ga42–Cl197 and Ga44–Cl194 formed"}, {"state": "the path's end", "is": "a minimum", "energy_eV": -0.9, "lengths_Å": {"Cl194–Ga46": 2.32, "Ti193–F182": 1.74, "Ti193–Cl194": 4.21, "F182–Ga46": 3.28}, "bonded_neighbours_Å": {"Ga46": "F168 1.90, F149 1.90, F171 1.92, F128 1.94, F141 1.97, Cl194 2.32", "F182": "Ti193 1.74", "Ti193": "F182 1.74, Cl196 2.15, Cl195 2.16, Cl197 2.25", "Cl194": "Ga46 2.32, Ga44 2.49"}, "bader_charges_e": {"Ga46": 2.13, "F182": -0.59, "Ti193": 2.14, "Cl194": -0.54}, "gap_eV": {"r²SCAN+rVV10": 3.83, "HSE06-D3(BJ)": 4.97}, "dipole_e_Å": 0.93, "other_bonds_since_the_reactants": "Ga42–Cl197 and Ga44–Cl194 formed"}, {"state": "the surface after the step", "is": "a minimum", "lengths_Å": {"Cl194–Ga46": 2.29}, "bonded_neighbours_Å": {"Ga46": "F149 1.91, F171 1.92, F168 1.92, F128 1.94, F141 1.95, Cl194 2.29", "Cl194": "Ga46 2.29, Ga44 2.52"}, "bader_charges_e": {"Ga46": 2.13, "Cl194": -0.53}, "gap_eV": {"r²SCAN+rVV10": 4.19, "HSE06-D3(BJ)": 5.3}, "band_edges_from_the_vacuum_eV": {"r²SCAN+rVV10": {"highest_filled": -9.7, "lowest_empty": -5.51}, "HSE06-D3(BJ)": {"highest_filled": -10.44, "lowest_empty": -5.14}}, "dipole_e_Å": 0.33, "other_bonds_since_the_reactants": "Ga44–Cl194 formed"}, {"state": "the leaving gas", "is": "a molecule of TiCl₃F", "lengths_Å": {"Ti193–F182": 1.74}, "bonded_neighbours_Å": {"F182": "Ti193 1.74", "Ti193": "F182 1.74, Cl195 2.18, Cl196 2.18, Cl197 2.18"}, "bader_charges_e": {"F182": -0.59, "Ti193": 2.13}, "homo_lumo_gap_eV": {"r²SCAN+rVV10": 4.17, "HSE06-D3(BJ)": 5.21}}]}, "structures": {"about": "Positions in Å of the reacting groups and the atoms that hold them, with the vacuum along +z. The minima and saddles are r²SCAN+rVV10's. The slab is periodic in its plane, so two bonded atoms may be printed a cell apart.", "the path's start": "Ga42 4.97 11.25 14.95; Ga44 1.25 7.78 14.93; Ga46 4.84 7.67 14.87; F128 5.14 7.10 13.11; F141 6.65 7.29 15.31; F149 4.33 5.92 15.38; F168 5.33 9.44 14.46; F171 3.06 8.13 14.46; F182 4.62 8.15 16.65; Ti193 3.64 9.23 17.94; Cl194 1.90 7.73 17.27; Cl195 2.31 10.71 18.75; Cl196 4.47 8.33 19.70; Cl197 5.34 10.80 17.28", "the saddle": "Ga42 4.92 11.32 14.85; Ga44 1.32 7.77 14.90; Ga46 4.65 7.68 15.01; F128 5.12 7.17 13.18; F141 6.57 7.30 15.25; F149 4.39 5.89 15.44; F168 5.27 9.46 14.86; F171 3.09 8.21 14.13; F182 5.29 8.07 17.18; Ti193 5.91 9.24 18.37; Cl194 2.54 7.65 16.77; Cl195 4.89 8.98 20.24; Cl196 8.02 8.97 18.63; Cl197 5.41 11.23 17.55", "the path's end": "Ga42 4.95 11.30 14.86; Ga44 1.34 7.82 14.82; Ga46 4.58 7.70 14.96; F128 5.12 7.16 13.17; F141 6.48 7.40 15.39; F149 4.39 5.84 15.36; F168 5.24 9.46 14.70; F171 3.01 8.21 13.97; F182 5.82 7.87 17.99; Ti193 6.43 9.37 18.62; Cl194 3.01 7.89 16.66; Cl195 5.74 9.61 20.65; Cl196 8.58 9.29 18.59; Cl197 5.47 11.02 17.42", "the deeper bound state": "Ga31 8.25 7.73 14.95; Ga34 4.55 4.15 14.86; Ga44 1.32 7.85 14.82; Ga46 4.52 7.78 14.94; F128 5.13 7.31 13.18; F141 6.37 7.31 15.42; F149 4.22 5.95 15.15; F168 5.24 9.55 14.88; F171 2.98 8.34 13.97; F180 7.86 4.64 16.67; F182 5.59 7.07 17.96; Ti193 6.77 5.81 17.75; Cl194 2.94 7.91 16.65; Cl195 5.14 4.16 17.22; Cl196 7.29 5.24 19.75; Cl197 8.56 7.31 17.27"}, "notes_on_the_results": {"doubts": ["Ti193–Cl194 parted between the path's start and intermediate 1, where no saddle was located, so the saddles given are those of other parts of the step.", "Intermediate 1 lies 0.67 eV above the path's start. No path up to it was converged, so a higher saddle may lie there.", "This path leaves the surface 0.16 eV above its lowest form, so its reaction energy, and any rise to its products, overstate what the exchange has to cost."]}, "run_times": ["search for a molecule's low forms with the learned potential OrbMol-v2, 2 runs (5 atoms): 14 to 16 s each on 8 vCPUs (AMD EPYC).", "search for the step's paths with the learned potential PET-MAD and D3(BJ) (197 atoms): 8,696 s on 16 vCPUs (AMD EPYC).", "r²SCAN+rVV10 relaxation, with the learned potential PET-MAD choosing the steps, 12 runs (192 to 197 atoms): 59 to 679 s each on 16 vCPUs (AMD EPYC, Intel Xeon).", "r²SCAN+rVV10 single point, with a search for lower electronic states, 16 runs (192 to 197 atoms): 106 to 364 s each on 16 vCPUs (AMD EPYC, AMD EPYC 9755, Intel Xeon, Intel Xeon 6975P-C).", "r²SCAN+rVV10 relaxation of a molecule in the DFT code, with the learned potential PET-MAD choosing the steps, 3 runs (5 atoms): 20 to 68 s each on 8 vCPUs (AMD EPYC, Intel Xeon).", "r²SCAN+rVV10 single point of a molecule in the DFT code, with a search for lower electronic states, 5 runs (5 atoms): 30 to 115 s each on 8 vCPUs (AMD EPYC, Intel Xeon).", "r²SCAN+rVV10 search for saddles and their ends in the DFT code, with the learned potential PET-MAD choosing the steps (197 atoms): 5,613 s on 16 vCPUs (Intel Xeon).", "rev-vdW-DF2 single point of a molecule in the DFT code, with a search for lower electronic states, 4 runs (5 atoms): 15 to 27 s each on 8 vCPUs (AMD EPYC).", "RPBE single point of a molecule in the DFT code, with a search for lower electronic states, 4 runs (5 atoms): 8 to 14 s each on 8 vCPUs (AMD EPYC).", "HSE06-D3(BJ) single point of a molecule in the DFT code, with a search for lower electronic states, 2 runs (5 atoms): 21 to 23 s each on 8 vCPUs (AMD EPYC).", "ωB97M-V single point of a molecule in the DFT code, with a search for lower electronic states, 2 runs (5 atoms): 53 to 58 s each on 8 vCPUs (AMD EPYC).", "rev-vdW-DF2 single point, with a search for lower electronic states, 3 runs (192 to 197 atoms): 71 to 154 s each on 16 vCPUs (AMD EPYC, Intel Xeon).", "RPBE single point, with a search for lower electronic states, 3 runs (192 to 197 atoms): 50 to 121 s each on 16 vCPUs (AMD EPYC).", "HSE06-D3(BJ) single point, with a search for lower electronic states, 2 runs (192 atoms): 20 to 21 s each on one H200.", "ωB97M-V single point, with a search for lower electronic states, 2 runs (192 atoms): 54 to 58 s each on one H200.", "rev-vdW-DF2 single points on 4 structures in the DFT code, with a search for lower electronic states (197 atoms): 568 s on 16 vCPUs (AMD EPYC).", "RPBE single points on 4 structures in the DFT code, with a search for lower electronic states (197 atoms): 311 s on 16 vCPUs (AMD EPYC).", "HSE06-D3(BJ) single points on 4 structures in the DFT code, with a search for lower electronic states (197 atoms): 111 s on one H100.", "ωB97M-V single points on 4 structures in the DFT code, with a search for lower electronic states (197 atoms): 295 s on one H100.", "r²SCAN+rVV10 force constants by finite differences in the DFT code, 5 runs (192 to 197 atoms): 725 to 4,642 s each on 16 vCPUs (AMD EPYC, Intel Xeon).", "r²SCAN+rVV10 force constants by finite differences in the DFT code, 2 runs (5 atoms): 84 to 97 s each on 8 vCPUs (AMD EPYC).", "search for bound states with the learned potential PET-MAD and D3(BJ) (197 atoms): 404 s on 16 vCPUs (AMD EPYC).", "HSE06-D3(BJ) single point, with a search for lower electronic states (197 atoms): 35 s on one H100.", "ωB97M-V single point, with a search for lower electronic states (197 atoms): 69 s on one H100.", "search for low forms with the learned potential PET-MAD and D3(BJ) (192 atoms): 2,604 s on 16 vCPUs (AMD EPYC).", "r²SCAN+rVV10 relaxation of a molecule in the DFT code, with the learned potential OrbMol-v2 choosing the steps, 2 runs (5 atoms): 15 to 17 s each on 16 vCPUs (AMD EPYC).", "HSE06-D3(BJ) single point of a molecule in the DFT code, with a search for lower electronic states (5 atoms): 10 s on one H100.", "ωB97M-V single point of a molecule in the DFT code, with a search for lower electronic states, 2 runs (5 atoms): 13 to 16 s each on one H200.", "HSE06-D3(BJ) single point of a molecule in the DFT code, with a search for lower electronic states (5 atoms): 14 s on one H200."]}